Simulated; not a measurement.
{"formula": "Ca3Cu2O4Cl2", "space_group": "I4/mmm", "property": "surface energy and band edges", "of": {"face": "(0 0 1)", "termination": "Cl, with Ca at 1.18 Å beneath it as cut"}, "method": {"name": "r²SCAN on a slab, with HSE06 for the band edges that are marked so", "program": "dft", "known_error": "Magnets with a gap are untested, and on ten faces of other crystals ionisation energies were on average 0.8 eV too low in r²SCAN and 0.4 eV off in HSE06, and up to 1.7 and 1.1 too low."}, "notes": ["The slab was started in the crystal's magnetic order, and no other was tried at the face.", "The moments are sizes, for each element's outermost atoms, however deep those lie. Each is within a sphere whose radius is about 0.4 of its atom's shortest bond, so a change in that bond at the face changes the value by that alone.", "The cut breaks 13.6 Ca–Cl (3.31 Å) bonds per nm², for the two new faces together.", "The slab's atoms weren't shaken in DFT, so any distortion that orders the orbitals at the face may have been missed. In our tests with a U on six faces whose ions have a choice of orbitals, shaking lowered two surface energies, by 12 and 23%.", "The slab is bare and stoichiometric. A learned potential (PET-OMat) chose its cut and starting positions, from which r²SCAN relaxed it, with its middle held. A reconstruction may have been missed.", "The remaining notes are on the crystal's structure and ground state.", "r²SCAN can choose the wrong magnetic order, or give one to a crystal that really has none."], "caution": "Some of these results are doubtful; see the notes after them.", "structure": {"cell": {"a": 3.841, "c": 21.506}, "sites": [["Ca", "2a", 0, 0, 0], ["Ca", "4e", 0, 0, 0.1457], ["Cu", "4e", 0, 0, 0.4293], ["O", "8g", 0, 0.5, 0.074], ["Cl", "4e", 0, 0, 0.2997]], "relaxed_in": "r²SCAN", "starting_structure": "a calculated one from the Materials Project", "slab": {"atoms": 44, "thickness_A": 21.5, "surface_cell": {"a": 5.43, "b": 5.43, "gamma": 90.0}}}, "values": {"surface_energy_J_per_m2": 0.1, "ionisation_energy_eV": 5.74, "electron_affinity_eV": 5.24, "ionisation_energy_hse06_eV": 6.82, "electron_affinity_hse06_eV": 4.1, "gap_at_face_eV": 0.5, "tensile_surface_stress_averaged_over_directions_N_per_m": 0.9, "outer_atoms_move_out_from_slab_middle_A": {"Cl": 0.05}, "moment_within_spheres_of_topmost_atoms_μB": {"Cu": 0.49}, "their_moment_within_spheres_in_the_crystal_μB": {"Cu": 0.49}}, "ground_state": {"method": "r²SCAN", "program": "dft", "energy_above_hull_meV_per_atom": 0, "magnetic_order": "antiferromagnetic"}, "notes_on_the_results": {"notes": ["The face is weakly bound and r²SCAN lacks long-range dispersion forces, so its surface energy may be too low.", "The remaining notes are on the crystal's structure and ground state.", "Without a U, the gap in r²SCAN of a compound with moments on an open d shell can be several times too narrow."]}, "run_times": {"this_property": ["The learned potential PET-OMat, first guess at the structure, which DFT may not use (22 atoms): 7 s on 4 vCPUs (Intel Xeon).", "The learned potential PET-OMat, screening and relaxations of candidate slabs, 2 runs: 4.4 min (at most 96 atoms, 9 faces) and 4.5 min (at most 200 atoms, 4 faces) on 16 vCPUs (AMD EPYC).", "r²SCAN relaxation in a fixed cell, 2 runs (25 k-points, spin-polarised, cell with vacuum): 14 s (22 atoms, 3 steps) and 31 s (44 atoms, 2 steps) on 16 vCPUs (AMD EPYC).", "r²SCAN single point, 2 runs (22 atoms, spin-polarised, cell with vacuum): 17 s (9 k-points) and 36 s (36 k-points) on 4 vCPUs (AMD EPYC).", "r²SCAN single point, 2 runs (spin-polarised): 28 s (22 atoms, 144 k-points) and 55 s (44 atoms, 36 k-points, cell with vacuum) on 16 vCPUs.", "r²SCAN single point with band energies, 2 runs (spin-polarised): 13 s (22 atoms, 100 k-points, bands at 1 k-point) and 1.8 min (44 atoms, 36 k-points, bands at 28 k-points, cell with vacuum) on 16 vCPUs (AMD EPYC).", "r²SCAN single point with band energies (22 atoms, 20 k-points, bands at 1 k-point, spin-polarised): 18 s on 4 vCPUs (AMD EPYC).", "HSE06 single point with band energies (22 atoms, 20 k-points, bands at 3 k-points, spin-polarised): 50 s on 16 vCPUs (AMD EPYC).", "HSE06 single point (22 atoms, 9 k-points, spin-polarised, cell with vacuum): 79 s on 16 vCPUs (AMD EPYC).", "Together these used 4.1 vCPU-hours."]}}